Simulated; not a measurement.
{"formula": "Ba6P2SBr2", "space_group": "C2/m", "property": "Bader charges", "method": {"name": "r²SCAN+rVV10, with Bader's analysis of the density", "program": "our DFT code", "known_error": "In our tests on over 100 crystals, our DFT code's and VASP's mean charges of an element differed by 0.01 e in the median, and by about 0.3 e at most, in perchlorates, where our DFT code's match a calculation with all the electrons."}, "notes": ["A Bader charge is not an oxidation state: in a salt it's usually smaller, and in an alloy it also counts how the atoms share the space.", "Our own script averages the atoms' charges, and gives any maximum of the density on a bond between two like atoms of a non-metal or metalloid to those atoms.", "Electrons between the atoms, as in an electride, count as an atom's unless the density has a maximum there."], "caution": "The crystal's structure or ground state is in some doubt; see the notes after the results.", "structure": {"cell": {"a": 8.032, "b": 13.852, "c": 8.096, "beta": 109.35}, "sites": [["Ba", "4i", 0.2632, 0, 0.7787], ["Ba", "8j", 0.2426, 0.167, 0.2222], ["P", "4g", 0, 0.3319, 0], ["S", "2a", 0, 0, 0], ["Br", "4h", 0, 0.1665, 0.5]], "relaxed_in": "r²SCAN+rVV10", "starting_structure": "a calculated one from the Alexandria database"}, "values": {"mean_charges_e": {"Ba": 1.26, "P": -1.93, "S": -1.51, "Br": -0.91}, "mean_basin_volumes_Å3": {"Ba": 33.5, "P": 43.3, "S": 37.9, "Br": 42.2}, "electrons_outside_the_atoms_per_formula_unit": 0.39}, "ground_state": {"method": "r²SCAN+rVV10", "program": "our DFT code", "energy_above_hull_meV_per_atom": 26, "magnetic_order": "ferromagnetic"}, "notes_on_the_results": {"notes": ["The density has maxima away from the nuclei, whose 0.39 electrons per formula unit belong to no atom.", "The basins leave out 4% of the cell, where the density is under 0.001 electrons per bohr³ or belongs to no atom.", "The remaining notes are on the crystal's structure and ground state.", "DFT often gives a metal weak moments that the real one lacks, so this one's may not be real.", "The ground state's Fermi level lies about 0.4 eV above a gap of about 0.4 eV, with 1 electron between them for every 11 atoms."]}, "run_times": {"this_property": ["Our DFT code, r²SCAN+rVV10 single point with Bader charges (11 atoms, 6×6×6 k-mesh, spin-polarised): 91 s on 16 vCPUs (Intel Xeon)."]}}